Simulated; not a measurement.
{"formula": "AgZnGaTe3", "space_group": "Cm", "property": "point defect", "of": {"defect": "Ga on Zn's site"}, "method": {"name": "r²SCAN+rVV10 supercell at one k-point, searched from several starting structures in PBEsol, corrected for its size, and set against HSE06's band edges", "program": "VASP 6.6.1, with our DFT code for the band edges and the permittivity, and pydefect 0.10.1 for the correction", "known_error": "This sort of defect wasn't checked systematically, but donors' levels deeper than 0.1 eV were 0.4 eV from measured ones on average, and anion vacancies' 0.6 eV; formation energies were 0.5 eV off for Schottky and Frenkel pairs, nearly all in halides, and a like calculation of neutral oxygen vacancies was 0.8 eV off."}, "notes": ["Charges from +1 to −1 were calculated, in a supercell of 48 atoms whose images lie 10.7 Å apart. There, at one mean-value k-point, away from Γ, VASP relaxed twelve defect structures with PBEsol, and then, with r²SCAN+rVV10, the best at each charge that the defect held. A relaxation stops, often at its first step in the second functional, once it is predicted to gain under 4 meV more in the first or 8 meV in the second, and that gain is counted. One that runs out of steps may have up to 50 meV left. The size correction (after Kumagai and Oba) uses a static permittivity of 10.5 to 11.2 by axis, from our DFT code's perturbation theory with r²SCAN. That functional gives this crystal a direct gap of only 0.53 eV, so the permittivity is a rough one, from a coarse k-mesh that avoids the points of high symmetry.", "Only the nearest neighbours are listed, so longer bonds may be left out.", "The remaining notes are on the crystal's structure and ground state.", "r²SCAN+rVV10 puts Cu's and Ag's filled d levels too high, so such a compound's gap is typically 0.6 to 1.1 eV too narrow, and can close.", "With spin–orbit coupling a gap in r²SCAN+rVV10 is usually too narrow, so it needn't be nearer the real one than the gap without."], "values": {"host_band_gap_eV": 0.98, "stable_charges": [1, 0], "transition_levels": [{"charges": "+1/0", "above_valence_band_eV": 0.96, "below_conduction_band_eV": 0.01, "kind": "shallow donor"}], "formation_energy_with_fermi_level_at_valence_band_top_eV": {"+1": -0.04, "0": 0.92, "-1": 1.93}, "formation_energy_with_fermi_level_in_mid_gap_eV": 0.44, "growth_for_these_energies": {"favours_the_defect": "most", "chemical_potentials_from_elements_at_0_K_eV": {"Ga": -0.51, "Zn": -0.72}, "in_equilibrium_with": ["the phases into which the crystal would decompose, in its place", "elemental Ag", "solid ZnTe from the Materials Project", "solid AgGaTe₂ from the Materials Project", "solid ZnGa₂Te₄ from the Materials Project"]}, "opposite_growth": {"chemical_potentials_from_elements_at_0_K_eV": {"Ga": -1.08, "Zn": -1.07}, "in_equilibrium_with": ["the phases into which the crystal would decompose, in its place", "elemental Te", "solid ZnTe from the Materials Project", "solid AgGaTe₂ from the Materials Project", "solid Ag₂Te from the Materials Project"], "adds_to_formation_energy_eV": 0.23}}, "structure": {"cell": {"a": 14.475, "b": 4.325, "c": 6.264, "beta": 115.54}, "sites": [["Ag", "2a", 0, 0, 0], ["Zn", "2a", 0.3327, 0, 0.3272], ["Ga", "2a", 0.6645, 0, 0.6748], ["Te", "2a", 0.1719, 0, 0.4286], ["Te", "2a", 0.4971, 0, 0.7254], ["Te", "2a", 0.8269, 0, 0.0819]], "relaxed_in": "r²SCAN+rVV10", "starting_structure": "a calculated one, made by putting other elements into a structure from the Materials Project or the Crystallography Open Database and relaxing it with the learned potential PET-OMat"}, "ground_state": {"method": "r²SCAN+rVV10", "program": "our DFT code", "energy_above_hull_meV_per_atom": 17, "magnetic_order": "none"}, "notes_on_the_results": {"notes": ["Aligned by the mean electrostatic potential, HSE06's valence-band top lies 0.27 eV below r²SCAN+rVV10's, and its conduction-band bottom 0.22 eV above r²SCAN+rVV10's, whose gap is 0.49 eV with the supercell's settings. These values leave out spin–orbit coupling, which narrows the ground state's gap by 0.11 eV. Unless it is said below, a deep level stays put while those edges move, so its depth changes by that edge's shift.", "The level (+1/0) is shallow: no deeper state of its electron was found by a search that began in PBEsol, and a hydrogen-like model with a calculated band mass of 0.12 free-electron masses binds it by roughly 0.014 eV. No negative state was found to be stable in the gap (though the crossing (+1/−1) lies only 0.01 eV inside the conduction band).", "At a charge of +1, it has 4 Te at 2.61 to 2.66 Å, where Zn had 4 Te at 2.60 to 2.66 Å.", "At a charge of −1 it or the atoms near it can rearrange, but the best such structure that was found misses being stable by 0.04 eV where it comes nearest: it has 2 Ag at 2.76 Å, 3 Te at 2.91 to 2.94 Å and 1 Ga at 3.16 Å, where Zn had 4 Te at 2.60 to 2.66 Å (of which 1 Te is now 4.58 Å away), and lies 2.2 Å off the site.", "These energies put the crystal 17 meV per atom above its competing phases of other formulas, which is within the functional's error, so it is taken as level with them, which narrows the chemical potentials' range or fixes them.", "With the Fermi level less than 0.04 eV above the valence-band top its energy is below zero, so it would form until it had pushed the Fermi level back."]}, "run_times": {"this_property": ["Our DFT code, r²SCAN single point, 2 runs (6 atoms): 7 s (48 k-points) and 25 s (192 k-points) on 4 vCPUs (Intel Xeon).", "Our DFT code, r²SCAN single point with band energies, 3 runs (6 atoms, 135 k-points): from 12 s (bands at 4 k-points) to 43 s (bands at 204 k-points) on 4 vCPUs (Intel Xeon 6975P-C), summing to 71 s.", "Our DFT code, HSE06 single point with band energies (6 atoms, 100 k-points, bands at 3 k-points): 87 s on 16 vCPUs (AMD EPYC).", "Our DFT code, HSE06 single point (6 atoms, 100 k-points): 37 s on 16 vCPUs (AMD EPYC 9R45).", "Our DFT code, r²SCAN DFPT permittivity and Born charges with their ground state (6 atoms, 48 k-points): 2.8 min on 4 vCPUs (AMD EPYC 9R45).", "Our DFT code, r²SCAN DFPT Γ-point phonons with their ground state (6 atoms, 48 k-points): 9.1 min on 4 vCPUs (AMD EPYC 9R45).", "pydefect, finite-size charge corrections, 19 runs: 2 to 3 s each on 4 vCPUs, summing to 42 s.", "Its runs, timed or not, include those on the perfect crystal, and any on an element, but not those behind its hull of competing phases."]}}